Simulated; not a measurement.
{"material": "amorphous Ga₀.₇La₀.₃O₁.₅ on Si", "family": "amorphous insulators on silicon, germanium and other cubic channels", "design": {"channel": "Si", "host": "Ga", "guest": "La", "share": 0.3, "nitrogen": 0}, "what": "one periodic stack of amorphous Ga₀.₇La₀.₃O₁.₅ and Si(001), with two interfaces", "formula": "Ga35La15O91Si88", "method": "A stack is periodic, with two abrupt interfaces on Si(001), and has no native oxide, interlayer, hydrogen or fixed charge. The insulator has just enough extra anions to take the electrons of the faces' cut bonds. The insulator was melted and quenched between the faces by the learned potential PET-MAD, with every mass set to 25 u, under restraints that keep the channel whole, its back bonds free of anions, the anions apart and the film unpolarised. Then r²SCAN relaxed it for up to about eight steps at one k-point, with the channel's inner planes held, and lined up the two sides by the potentials at their atoms. The insulator's edges are medians over 6 cells of the glass alone, which PET-MAD quenched and r²SCAN relaxed. They are from PBE0 with 1/ε∞ of exact exchange, in one snapshot of PET-MAD's zero-point and 300 K vibrations. The channel's edges are HSE06's at r²SCAN's lattice, with the valence edge raised as spin–orbit coupling raises r²SCAN's. The code is our DFT code, but for the channel's lattice and spin–orbit shift and the glass's ε∞, which are VASP's.", "check_against_measurements": {"summary": "This method failed its check, against internal photoemission from one group on 12 channels and photoemission from seven groups on silicon. Between channels, a change in the insulator's conduction edge over the channel's valence edge was 0.68 eV off (root mean square), where 0.5 was allowed and predicting no change gives 0.70. A change of insulator was 0.69 eV off for electrons, against 0.64, and 0.87 for holes, against 0.92. Without silica, both were about twice as far off as predicting no change. Against internal photoemission, the conduction edges of insulators other than silica lay 0.5 eV too low on silicon, on average, and 0.5 eV too high on germanium. Barriers for holes were 0.7 eV too high on average, and Al₂O₃'s and HfO₂'s on silicon 0.9 to 2.3 eV too high. Nine of the alloy channels weren't compared, SiGe among them. The channel's gap, which the barrier for electrons subtracts, is unchecked, as are the density, the permittivity and the bonds.", "properties": {}}, "caveats": ["The potential feels no long-range field, and it sets where the ions near the interface end up, and so the interface's dipole. Melting eight pairs again in r²SCAN moved their mean barriers by up to 0.7 eV, and the standard errors leave that out.", "A stack has a gap if r²SCAN gives it over 0.3 eV at its one k-point. The others are averaged in, and the mean is unsound if they are the majority.", "By our own rule, a cell is partly crystallised if its cations' strongest Bragg peak is over half a perfect crystal's. Glassy ones have 0.15 to 0.4 of it, and some lie between.", "The hybrid's gaps of these glasses can miss those of real films by about 2 eV either way. Silica's is 9.9 eV against a measured 8.9 (Afanas'ev and Stesmans, 2000)."], "this_stack": {"electron_barrier_ev": 0.313, "hole_barrier_ev": 3.635, "r2scan_gap_at_one_k_point_ev": 0.692}, "mean_of_all_stacks": {"electron_barrier_ev": 0.481, "hole_barrier_ev": 3.467, "percent_with_a_gap": 90.0}, "partly_crystallised": false, "strongest_bragg_peak_of_the_cations": 0.171, "mean_atom_of_the_channel_faces": {"bonds_to_insulator_anions": 2.0, "bonds_to_insulator_cations": 0.0, "bonds_along_the_face": 0.0, "share_with_under_four_bonds": 0.0}, "largest_force_left_ev_angstrom": 0.224, "quench_ps": 14.4, "structure_from_learned_potential": {"lattice_angstrom": [[10.88, 0.0, 0.0], [0.0, 10.88, 0.0], [0.0, 0.0, 33.008]], "sites_fractional": [["Si", 0.0278, 0.025, 0.4189], ["Si", 0.2366, 0.2375, 0.4189], ["Si", 0.0306, 0.5168, 0.4101], ["Si", 0.2341, 0.7323, 0.4095], ["Si", 0.5225, 0.0257, 0.4118], ["Si", 0.733, 0.2253, 0.4133], ["Si", 0.5164, 0.5156, 0.4135], ["Si", 0.7232, 0.7242, 0.4127], ["Si", 0.1339, 0.371, 0.3712], ["Si", 0.3762, 0.1328, 0.3733], ["Si", 0.1252, 0.8826, 0.3732], ["Si", 0.3787, 0.6235, 0.3703], ["Si", 0.6261, 0.3725, 0.3729], ["Si", 0.8818, 0.1222, 0.3738], ["Si", 0.625, 0.8748, 0.3719], ["Si", 0.8754, 0.6234, 0.3729], ["Si", 0.0002, 0.2506, 0.3308], ["Si", 0.2536, 0.003, 0.3311], ["Si", 0.9997, 0.7531, 0.3314], ["Si", 0.2526, 0.4994, 0.3294], ["Si", 0.4997, 0.253, 0.3303], ["Si", 0.7538, 0.9995, 0.331], ["Si", 0.5002, 0.7527, 0.3296], ["Si", 0.7516, 0.4976, 0.3308], ["Si", 0.125, 0.125, 0.2884], ["Si", 0.375, 0.375, 0.2884], ["Si", 0.125, 0.625, 0.2884], ["Si", 0.375, 0.875, 0.2884], ["Si", 0.625, 0.125, 0.2884], ["Si", 0.875, 0.375, 0.2884], ["Si", 0.625, 0.625, 0.2884], ["Si", 0.875, 0.875, 0.2884], ["Si", 0.0, 0.0, 0.2472], ["Si", 0.25, 0.25, 0.2472], ["Si", 0.0, 0.5, 0.2472], ["Si", 0.25, 0.75, 0.2472], ["Si", 0.5, 0.0, 0.2472], ["Si", 0.75, 0.25, 0.2472], ["Si", 0.5, 0.5, 0.2472], ["Si", 0.75, 0.75, 0.2472], ["Si", 0.125, 0.375, 0.206], ["Si", 0.375, 0.125, 0.206], ["Si", 0.125, 0.875, 0.206], ["Si", 0.375, 0.625, 0.206], ["Si", 0.625, 0.375, 0.206], ["Si", 0.875, 0.125, 0.206], ["Si", 0.625, 0.875, 0.206], ["Si", 0.875, 0.625, 0.206], ["Si", 0.0, 0.25, 0.1648], ["Si", 0.25, 0.0, 0.1648], ["Si", 0.0, 0.75, 0.1648], ["Si", 0.25, 0.5, 0.1648], ["Si", 0.5, 0.25, 0.1648], ["Si", 0.75, 0.0, 0.1648], ["Si", 0.5, 0.75, 0.1648], ["Si", 0.75, 0.5, 0.1648], ["Si", 0.125, 0.125, 0.1236], ["Si", 0.375, 0.375, 0.1236], ["Si", 0.125, 0.625, 0.1236], ["Si", 0.375, 0.875, 0.1236], ["Si", 0.625, 0.125, 0.1236], ["Si", 0.875, 0.375, 0.1236], ["Si", 0.625, 0.625, 0.1236], ["Si", 0.875, 0.875, 0.1236], ["Si", 0.0058, 0.9947, 0.0834], ["Si", 0.2496, 0.2508, 0.0839], ["Si", 0.9985, 0.5005, 0.0804], ["Si", 0.2514, 0.7506, 0.0818], ["Si", 0.5035, 0.997, 0.0814], ["Si", 0.7536, 0.2473, 0.0828], ["Si", 0.5009, 0.5027, 0.083], ["Si", 0.7534, 0.746, 0.0817], ["Si", 0.1274, 0.3727, 0.0413], ["Si", 0.3747, 0.1267, 0.0436], ["Si", 0.1324, 0.8772, 0.0396], ["Si", 0.3837, 0.6347, 0.041], ["Si", 0.6302, 0.3766, 0.0436], ["Si", 0.8856, 0.1236, 0.0438], ["Si", 0.6312, 0.8708, 0.0401], ["Si", 0.8754, 0.6244, 0.0366], ["Si", 0.022, 0.2279, 0.0003], ["Si", 0.2368, 0.028, 0.9999], ["Si", 0.9938, 0.7694, 0.9981], ["Si", 0.2809, 0.4797, 0.0059], ["Si", 0.4868, 0.2686, 0.0052], ["Si", 0.7861, 0.976, 0.0047], ["Si", 0.5239, 0.7382, 0.9949], ["Si", 0.7201, 0.5166, 0.9979], ["Ga", 0.247, 0.9672, 0.8536], ["O", 0.3908, 0.202, 0.8087], ["O", 0.8681, 0.9753, 0.6974], ["O", 0.7079, 0.6477, 0.6412], ["La", 0.3225, 0.4729, 0.6847], ["Ga", 0.362, 0.0799, 0.5464], ["O", 0.482, 0.6594, 0.8139], ["O", 0.6006, 0.5258, 0.8734], ["Ga", 0.8883, 0.6016, 0.8079], ["O", 0.6074, 0.612, 0.9869], ["Ga", 0.2145, 0.5329, 0.8562], ["O", 0.3982, 0.678, 0.6681], ["Ga", 0.2606, 0.2359, 0.8438], ["O", 0.6889, 0.3675, 0.6384], ["O", 0.0339, 0.7475, 0.6281], ["O", 0.5468, 0.0327, 0.7429], ["O", 0.354, 0.8635, 0.7338], ["O", 0.5895, 0.3717, 0.7934], ["O", 0.5246, 0.016, 0.5581], ["O", 0.1286, 0.1347, 0.4293], ["Ga", 0.1408, 0.2849, 0.5411], ["La", 0.8762, 0.5849, 0.9046], ["Ga", 0.4078, 0.3606, 0.4957], ["Ga", 0.0042, 0.2801, 0.7319], ["O", 0.7575, 0.2015, 0.5556], ["O", 0.5431, 0.2823, 0.5167], ["O", 0.128, 0.1272, 0.9882], ["O", 0.3017, 0.2384, 0.5395], ["O", 0.9025, 0.5221, 0.5972], ["O", 0.9949, 0.6878, 0.527], ["O", 0.0481, 0.7152, 0.9552], ["O", 0.5413, 0.2264, 0.9613], ["O", 0.5982, 0.5155, 0.7161], ["O", 0.8946, 0.721, 0.8475], ["O", 0.1095, 0.4041, 0.731], ["Ga", 0.7411, 0.5105, 0.6116], ["O", 0.3131, 0.9873, 0.9612], ["O", 0.744, 0.7426, 0.9195], ["Ga", 0.9235, 0.1508, 0.5582], ["O", 0.048, 0.2349, 0.5889], ["La", 0.2018, 0.5977, 0.4999], ["O", 0.5013, 0.7265, 0.5919], ["O", 0.0852, 0.5591, 0.8919], ["O", 0.198, 0.5822, 0.8056], ["O", 0.5437, 0.2501, 0.8819], ["O", 0.0979, 0.4476, 0.5381], ["Ga", 0.5949, 0.5324, 0.8156], ["O", 0.4916, 0.7977, 0.9517], ["O", 0.4567, 0.4693, 0.4547], ["O", 0.129, 0.463, 0.6416], ["O", 0.0852, 0.1209, 0.7355], ["Ga", 0.534, 0.3695, 0.6047], ["O", 0.6218, 0.6186, 0.4233], ["O", 0.9244, 0.9941, 0.8097], ["O", 0.2712, 0.1118, 0.8815], ["O", 0.495, 0.7766, 0.5107], ["O", 0.6728, 0.1185, 0.8146], ["Ga", 0.9346, 0.3015, 0.8274], ["O", 0.929, 0.5628, 0.6862], ["O", 0.7729, 0.7749, 0.455], ["O", 0.2915, 0.3838, 0.8681], ["O", 0.0103, 0.4566, 0.4554], ["Ga", 0.7635, 0.2344, 0.6624], ["O", 0.7067, 0.2476, 0.7146], ["O", 0.1313, 0.6254, 0.4243], ["O", 0.6322, 0.1204, 0.4259], ["La", 0.4528, 0.4227, 0.913], ["O", 0.9767, 0.9672, 0.4602], ["La", 0.15, 0.8802, 0.5743], ["Ga", 0.0103, 0.0567, 0.687], ["Ga", 0.3909, 0.5996, 0.574], ["O", 0.8368, 0.43, 0.5175], ["Ga", 0.6335, 0.1167, 0.5856], ["O", 0.896, 0.966, 0.8877], ["O", 0.6377, 0.4584, 0.5694], ["O", 0.0983, 0.9752, 0.6513], ["Ga", 0.9504, 0.5327, 0.5432], ["La", 0.7492, 0.6483, 0.7187], ["O", 0.2518, 0.6947, 0.5657], ["Ga", 0.9749, 0.8679, 0.8491], ["La", 0.3045, 0.7507, 0.7937], ["O", 0.004, 0.2176, 0.5121], ["O", 0.6152, 0.8279, 0.6819], ["O", 0.3637, 0.4942, 0.5303], ["O", 0.3975, 0.8932, 0.86], ["La", 0.759, 0.2434, 0.9327], ["O", 0.2815, 0.7674, 0.4554], ["O", 0.3891, 0.0179, 0.6747], ["La", 0.8655, 0.8564, 0.5059], ["Ga", 0.0102, 0.5837, 0.6372], ["Ga", 0.5842, 0.3599, 0.7344], ["O", 0.4193, 0.483, 0.617], ["O", 0.288, 0.0355, 0.5955], ["Ga", 0.0961, 0.2976, 0.6381], ["Ga", 0.925, 0.3338, 0.4793], ["Ga", 0.7716, 0.9043, 0.9205], ["O", 0.6577, 0.9802, 0.885], ["O", 0.7267, 0.8615, 0.5682], ["Ga", 0.7845, 0.062, 0.8531], ["O", 0.9021, 0.2428, 0.7746], ["O", 0.3884, 0.3783, 0.9908], ["Ga", 0.5514, 0.2348, 0.8263], ["Ga", 0.3507, 0.1309, 0.6355], ["O", 0.2838, 0.9543, 0.5194], ["O", 0.4296, 0.3084, 0.7199], ["La", 0.236, 0.813, 0.6758], ["O", 0.9525, 0.6513, 0.7606], ["O", 0.2416, 0.5276, 0.962], ["O", 0.2116, 0.0064, 0.7988], ["O", 0.8874, 0.8742, 0.9866], ["Ga", 0.691, 0.3467, 0.5275], ["O", 0.1364, 0.842, 0.8575], ["O", 0.3229, 0.6291, 0.8928], ["O", 0.8469, 0.2182, 0.8672], ["O", 0.7866, 0.2749, 0.4567], ["O", 0.7546, 0.4544, 0.9542], ["Ga", 0.1831, 0.6435, 0.9278], ["Ga", 0.5469, 0.7081, 0.6457], ["O", 0.245, 0.2437, 0.6589], ["La", 0.8409, 0.8847, 0.6276], ["O", 0.1938, 0.6438, 0.7144], ["Ga", 0.4944, 0.9184, 0.7062], ["Ga", 0.0522, 0.5639, 0.7273], ["O", 0.7282, 0.5979, 0.7895], ["Ga", 0.386, 0.8706, 0.4838], ["O", 0.7383, 0.0283, 0.9605], ["O", 0.9496, 0.9867, 0.5673], ["O", 0.9555, 0.2338, 0.6753], ["La", 0.5344, 0.7422, 0.8817], ["La", 0.7503, 0.0672, 0.7516], ["La", 0.3451, 0.1234, 0.7434], ["Ga", 0.5648, 0.8415, 0.5546], ["O", 0.9442, 0.273, 0.962], ["O", 0.9092, 0.4619, 0.8393], ["O", 0.4977, 0.2065, 0.6106], ["O", 0.2798, 0.2999, 0.4612], ["O", 0.0972, 0.2294, 0.8229], ["O", 0.455, 0.9842, 0.4524], ["Ga", 0.0623, 0.0842, 0.7924], ["O", 0.7391, 0.0944, 0.6306], ["La", 0.4583, 0.0467, 0.9157]]}, "structure_after_r2scan": {"lattice_angstrom": [[10.88, 0.0, 0.0], [0.0, 10.88, 0.0], [0.0, 0.0, 33.008]], "sites_fractional": [["Si", 0.0198, 0.0267, 0.4185], ["Si", 0.231, 0.2355, 0.4171], ["Si", 0.0239, 0.5162, 0.4066], ["Si", 0.233, 0.7322, 0.4073], ["Si", 0.5166, 0.0248, 0.4078], ["Si", 0.7272, 0.2216, 0.4114], ["Si", 0.5079, 0.5227, 0.4096], ["Si", 0.7218, 0.7196, 0.4092], ["Si", 0.1304, 0.3696, 0.3701], ["Si", 0.3726, 0.1353, 0.3714], ["Si", 0.1218, 0.8847, 0.3741], ["Si", 0.3748, 0.6279, 0.3668], ["Si", 0.6202, 0.3721, 0.3731], ["Si", 0.8779, 0.1224, 0.3726], ["Si", 0.6237, 0.8736, 0.3708], ["Si", 0.8715, 0.6213, 0.37], ["Si", 0.9985, 0.2486, 0.3298], ["Si", 0.251, 0.002, 0.3307], ["Si", 0.0001, 0.7531, 0.3309], ["Si", 0.2503, 0.4976, 0.3283], ["Si", 0.4982, 0.2533, 0.3292], ["Si", 0.7524, 0.9983, 0.3302], ["Si", 0.501, 0.7537, 0.328], ["Si", 0.7476, 0.4941, 0.3299], ["Si", 0.125, 0.125, 0.2884], ["Si", 0.375, 0.375, 0.2884], ["Si", 0.125, 0.625, 0.2884], ["Si", 0.375, 0.875, 0.2884], ["Si", 0.625, 0.125, 0.2884], ["Si", 0.875, 0.375, 0.2884], ["Si", 0.625, 0.625, 0.2884], ["Si", 0.875, 0.875, 0.2884], ["Si", 0.0, 0.0, 0.2472], ["Si", 0.25, 0.25, 0.2472], ["Si", 0.0, 0.5, 0.2472], ["Si", 0.25, 0.75, 0.2472], ["Si", 0.5, 0.0, 0.2472], ["Si", 0.75, 0.25, 0.2472], ["Si", 0.5, 0.5, 0.2472], ["Si", 0.75, 0.75, 0.2472], ["Si", 0.125, 0.375, 0.206], ["Si", 0.375, 0.125, 0.206], ["Si", 0.125, 0.875, 0.206], ["Si", 0.375, 0.625, 0.206], ["Si", 0.625, 0.375, 0.206], ["Si", 0.875, 0.125, 0.206], ["Si", 0.625, 0.875, 0.206], ["Si", 0.875, 0.625, 0.206], ["Si", 0.0, 0.25, 0.1648], ["Si", 0.25, 0.0, 0.1648], ["Si", 0.0, 0.75, 0.1648], ["Si", 0.25, 0.5, 0.1648], ["Si", 0.5, 0.25, 0.1648], ["Si", 0.75, 0.0, 0.1648], ["Si", 0.5, 0.75, 0.1648], ["Si", 0.75, 0.5, 0.1648], ["Si", 0.125, 0.125, 0.1236], ["Si", 0.375, 0.375, 0.1236], ["Si", 0.125, 0.625, 0.1236], ["Si", 0.375, 0.875, 0.1236], ["Si", 0.625, 0.125, 0.1236], ["Si", 0.875, 0.375, 0.1236], ["Si", 0.625, 0.625, 0.1236], ["Si", 0.875, 0.875, 0.1236], ["Si", 0.0054, 0.9948, 0.0837], ["Si", 0.25, 0.2508, 0.0835], ["Si", 0.9997, 0.4992, 0.0813], ["Si", 0.2509, 0.7495, 0.0821], ["Si", 0.5012, 0.9987, 0.081], ["Si", 0.7523, 0.2477, 0.0828], ["Si", 0.5016, 0.4996, 0.0832], ["Si", 0.7478, 0.7496, 0.0812], ["Si", 0.1234, 0.3699, 0.041], ["Si", 0.3746, 0.1287, 0.042], ["Si", 0.1317, 0.8764, 0.04], ["Si", 0.3768, 0.6244, 0.042], ["Si", 0.6291, 0.3746, 0.0421], ["Si", 0.8815, 0.1213, 0.0442], ["Si", 0.6189, 0.8697, 0.0375], ["Si", 0.8755, 0.6244, 0.0395], ["Si", 0.0213, 0.2219, 0.0011], ["Si", 0.2355, 0.0249, 0.9999], ["Si", 0.9854, 0.7712, 0.0012], ["Si", 0.2716, 0.4771, 0.0041], ["Si", 0.4825, 0.2731, 0.0024], ["Si", 0.7795, 0.9751, 0.005], ["Si", 0.5106, 0.7206, 0.9955], ["Si", 0.7271, 0.5195, 0.9997], ["Ga", 0.2026, 0.9906, 0.8505], ["O", 0.3347, 0.2327, 0.8023], ["O", 0.821, 0.0058, 0.6988], ["O", 0.6733, 0.6518, 0.6356], ["La", 0.2938, 0.4955, 0.6814], ["Ga", 0.3223, 0.0686, 0.5464], ["O", 0.4279, 0.6855, 0.8097], ["O", 0.5554, 0.5586, 0.8689], ["Ga", 0.84, 0.6239, 0.8035], ["O", 0.6171, 0.6152, 0.9883], ["Ga", 0.1599, 0.5605, 0.8523], ["O", 0.3563, 0.6928, 0.6571], ["Ga", 0.2101, 0.2655, 0.84], ["O", 0.6681, 0.379, 0.6367], ["O", 0.0366, 0.7549, 0.6189], ["O", 0.5126, 0.0441, 0.7393], ["O", 0.3176, 0.8795, 0.7287], ["O", 0.5385, 0.4027, 0.7888], ["O", 0.4865, 0.0242, 0.5566], ["O", 0.1235, 0.1343, 0.4289], ["Ga", 0.1171, 0.2924, 0.543], ["La", 0.8315, 0.6139, 0.9011], ["Ga", 0.4162, 0.3586, 0.4874], ["Ga", 0.9672, 0.3111, 0.7323], ["O", 0.7381, 0.1932, 0.5522], ["O", 0.5499, 0.2763, 0.5015], ["O", 0.1273, 0.1238, 0.9868], ["O", 0.2688, 0.2273, 0.5436], ["O", 0.8782, 0.5399, 0.5922], ["O", 0.9579, 0.7097, 0.5263], ["O", 0.0303, 0.7228, 0.9567], ["O", 0.5379, 0.2295, 0.9587], ["O", 0.5428, 0.5336, 0.7082], ["O", 0.8495, 0.7465, 0.8414], ["O", 0.0729, 0.4323, 0.7261], ["Ga", 0.7176, 0.5167, 0.6067], ["O", 0.3067, 0.9842, 0.9596], ["O", 0.6964, 0.7739, 0.9132], ["Ga", 0.9054, 0.1527, 0.5569], ["O", 0.0144, 0.2487, 0.589], ["La", 0.2143, 0.5575, 0.4873], ["O", 0.4798, 0.724, 0.5844], ["O", 0.0406, 0.5735, 0.8921], ["O", 0.136, 0.6111, 0.802], ["O", 0.4703, 0.2855, 0.8764], ["O", 0.08, 0.4561, 0.5344], ["Ga", 0.5457, 0.5646, 0.8119], ["O", 0.4507, 0.7423, 0.9516], ["O", 0.4293, 0.4868, 0.4496], ["O", 0.1034, 0.472, 0.6378], ["O", 0.0512, 0.1541, 0.7349], ["Ga", 0.5154, 0.3647, 0.6049], ["O", 0.6161, 0.6199, 0.4222], ["O", 0.8929, 0.0103, 0.7973], ["O", 0.2146, 0.1394, 0.8767], ["O", 0.5308, 0.8097, 0.5029], ["O", 0.6126, 0.151, 0.8137], ["Ga", 0.8864, 0.3262, 0.825], ["O", 0.9039, 0.6025, 0.6793], ["O", 0.7839, 0.7657, 0.4504], ["O", 0.2415, 0.4138, 0.8623], ["O", 0.0056, 0.4585, 0.4529], ["Ga", 0.735, 0.2455, 0.662], ["O", 0.6646, 0.2682, 0.7123], ["O", 0.1283, 0.6235, 0.4193], ["O", 0.6292, 0.1134, 0.4245], ["La", 0.4056, 0.4603, 0.9092], ["O", 0.9613, 0.9739, 0.46], ["La", 0.1193, 0.8439, 0.5556], ["Ga", 0.9669, 0.0824, 0.6913], ["Ga", 0.3753, 0.5871, 0.5689], ["O", 0.8229, 0.4337, 0.5147], ["Ga", 0.6225, 0.0937, 0.5835], ["O", 0.831, 0.9934, 0.8759], ["O", 0.6164, 0.4476, 0.5661], ["O", 0.0378, 0.9849, 0.6557], ["Ga", 0.9338, 0.5467, 0.5384], ["La", 0.7079, 0.6573, 0.7126], ["O", 0.2437, 0.6756, 0.5496], ["Ga", 0.9228, 0.8967, 0.8402], ["La", 0.2522, 0.7733, 0.7868], ["O", 0.9886, 0.2216, 0.5115], ["O", 0.5753, 0.8268, 0.6793], ["O", 0.3663, 0.4712, 0.5275], ["O", 0.3543, 0.9267, 0.8597], ["La", 0.7587, 0.2555, 0.9394], ["O", 0.2856, 0.7521, 0.4541], ["O", 0.3598, 0.027, 0.6705], ["La", 0.8205, 0.8801, 0.5005], ["Ga", 0.9904, 0.5972, 0.6317], ["Ga", 0.5418, 0.3809, 0.7304], ["O", 0.402, 0.4839, 0.6144], ["O", 0.2505, 0.0153, 0.5952], ["Ga", 0.0667, 0.3071, 0.6381], ["Ga", 0.9161, 0.3388, 0.4778], ["Ga", 0.7277, 0.9327, 0.9167], ["O", 0.6028, 0.0267, 0.8912], ["O", 0.6857, 0.9181, 0.5756], ["Ga", 0.7115, 0.1063, 0.8557], ["O", 0.851, 0.2833, 0.771], ["O", 0.3802, 0.3795, 0.9866], ["Ga", 0.4902, 0.271, 0.8218], ["Ga", 0.3209, 0.133, 0.6292], ["O", 0.2761, 0.9384, 0.5147], ["O", 0.3895, 0.3247, 0.7159], ["La", 0.2039, 0.8416, 0.6672], ["O", 0.9019, 0.6638, 0.7548], ["O", 0.2297, 0.5267, 0.9595], ["O", 0.181, 0.024, 0.7936], ["O", 0.8787, 0.8719, 0.9889], ["Ga", 0.6812, 0.3411, 0.5256], ["O", 0.0838, 0.8741, 0.8515], ["O", 0.2739, 0.6492, 0.8889], ["O", 0.797, 0.2507, 0.8664], ["O", 0.7855, 0.2706, 0.4539], ["O", 0.7667, 0.4685, 0.9545], ["Ga", 0.1494, 0.6417, 0.9291], ["Ga", 0.5135, 0.7122, 0.6402], ["O", 0.2148, 0.2439, 0.6547], ["La", 0.8398, 0.9074, 0.6281], ["O", 0.1619, 0.673, 0.7116], ["Ga", 0.4627, 0.9281, 0.7033], ["Ga", 0.0196, 0.5939, 0.7237], ["O", 0.6792, 0.6235, 0.7839], ["Ga", 0.389, 0.8657, 0.4796], ["O", 0.7414, 0.0367, 0.9608], ["O", 0.9315, 0.988, 0.5643], ["O", 0.921, 0.2562, 0.6752], ["La", 0.4774, 0.7691, 0.8821], ["La", 0.7112, 0.0936, 0.753], ["La", 0.309, 0.1385, 0.7378], ["Ga", 0.5375, 0.8567, 0.5546], ["O", 0.9477, 0.27, 0.962], ["O", 0.8631, 0.4879, 0.8359], ["O", 0.4776, 0.2027, 0.6096], ["O", 0.2754, 0.3012, 0.4596], ["O", 0.0472, 0.2505, 0.8188], ["O", 0.4311, 0.983, 0.4447], ["Ga", 0.0319, 0.101, 0.7897], ["O", 0.7259, 0.1089, 0.6296], ["La", 0.4057, 0.0961, 0.912]]}, "definitions": "The barrier for holes is the channel's valence edge less the insulator's, and that for electrons is the insulator's conduction edge less the channel's. By our own rule, the glass's valence edge passes over one filled level for every 20 anions, which in oxides usually puts it 0.2 to 0.7 eV under the highest, and with nitrogen can put it further. Its conduction edge passes over up to as many empty levels that are spread over fewer than ten atoms.", "run_times": ["r²SCAN and HSE06 on the channel's crystal in our DFT code (8 atoms): 26 s on 16 vCPUs (Intel Xeon).", "melt, quench and vibrations of the glass with PET-MAD, 6 runs (110 atoms): 2,266 to 2,457 s each on 4 vCPUs (AMD EPYC).", "r²SCAN relaxation of the glass in our DFT code, 6 runs (110 atoms): 172 to 294 s each on 16 vCPUs (AMD EPYC, Intel Xeon).", "levels of the glass in our DFT code, once with HSE06 and twice with dielectric-dependent PBE0, 6 runs (110 atoms): 344 to 837 s each on 16 vCPUs (AMD EPYC, Intel Xeon).", "melt and quench of the insulator on the channel with PET-MAD, 10 runs (229 atoms): 842 to 1,359 s each on 16 vCPUs (AMD EPYC).", "r²SCAN relaxation of the stack in our DFT code, 10 runs (229 atoms): 112 to 418 s each on 16 vCPUs (AMD EPYC, Intel Xeon)."]}